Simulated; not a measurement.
{"formula": "CrReO4", "space_group": "C2/m", "property": "optical response and colour of a metal", "method": {"name": "r²SCAN+U (U = 1 eV on Cr)", "program": "dft", "known_error": "In our tests on 21 metals, its reflectance near 633 nm missed the measured one by 4 percentage points in the median, but by 19 to 28 in copper, TiN and AuAl₂, and in an earlier test by 38 in VN."}, "notes": ["The spectrum is that of independent particles, without local fields or spin–orbit coupling. The free electrons' damping isn't calculated, but taken as 0.1 eV. The transitions between bands are smeared by 0.1 eV, and their lifetimes, which would smooth peaks and dips, are left out.", "A reflectance is a flat surface's at normal incidence, and the colour is that of its mirror reflection in daylight. They and ε are means over polarisations. The film is free-standing and has that mean ε, and the sunlight is AM1.5G. The sphere is far smaller than the wavelength, and a value for a range is a mean over photon energy. The dip is the lowest clear local minimum from 390 to 750 nm, and its place is only rough.", "These are the figures of the magnetic order that is given, and can change much with that order. The plasma energy and colour can be far off if the moments are false. Its magnetic order, with its orbitals, has less symmetry than the structure, and so adds to any difference between polarisations. Domains, or warmth, would average that part out.", "The remaining notes are on the crystal's structure and ground state.", "A non-collinear magnetic order, of which none was calculated, may be lower.", "The magnetic orders were compared without spin–orbit coupling, which is strong on Re, and can change which is lowest.", "r²SCAN+U can choose the wrong magnetic order, or give one to a crystal that really has none."], "caution": "The crystal's structure or ground state is in some doubt; see the notes after the results.", "values": {"unscreened_plasma_energy_of_free_electrons_eV": null, "polarisation_of_plasmon_and_onset": "none, as they are those of the mean ε", "lowest_plasmon_eV": null, "interband_onset_eV": 0.31, "reflectance_percent": {"450 nm": 28, "550 nm": 30, "633 nm": 32, "650 nm": 31}, "permittivity_at_633_nm": {"ε1": 9.1, "ε2": 7.9}, "dip_in_reflectance": {"wavelength_nm": 420, "reflectance_percent": 26}, "interband_ε2": {"0.5 eV": 5.1, "0.75 eV": 5.9, "1 eV": 5.2, "1.25 eV": 4.7, "1.5 eV": 5.3, "2 eV": 7.7, "3 eV": 3.9, "5 eV": 4.4}, "colour_CIELAB": {"L*": 62, "a*": -1, "b*": 4, "C*": 4}, "sunlight_absorbed_by_an_opaque_piece_percent": 70, "daylight_through_a_10_nm_film_percent": 53, "width_of_hyperbolic_range_eV": 0.0, "absorption_of_a_small_sphere_in_water_um2_per_um3": {"400 to 700 nm": 8.4, "700 to 1350 nm": 3.4}, "mean_interband_ε2_from_800_to_2500_nm": 5.3}, "structure": {"cell": {"a": 9.274, "b": 5.685, "c": 4.685, "beta": 92.22}, "sites": [["Cr", "4i", 0.2378, 0, 0.5077], ["Re", "4g", 0, 0.2772, 0], ["O", "4i", 0.094, 0, 0.8123], ["O", "4i", 0.3828, 0, 0.2138], ["O", "8j", 0.145, 0.2609, 0.2987]], "relaxed_in": "r²SCAN+U (U = 1 eV on Cr)", "starting_structure": "a measured one from the Crystallography Open Database"}, "ground_state": {"method": "r²SCAN+U", "program": "dft", "energy_above_hull_meV_per_atom": 0, "magnetic_order": "antiferromagnetic"}, "notes_on_the_results": {"notes": ["In this method it is a semimetal, whose few free carriers depend on how the Fermi level is smeared. Their plasma energy comes out about 0.4 eV (0.5 at 14° from b, 0.4 nearly perpendicular to the ab plane and 0.4 at 17° from a), which is too rough to count as a value, and the plasmon gets none either.", "Up to 8 eV, the mean ε₂ of the transitions between bands has local peaks of 5.9 at 0.8 eV, 6.0 at 1.4 eV, 7.7 at 2.0 eV and 11 at 3.8 eV. It first reaches 1 at 0.31 eV.", "At 633 nm, by axis, ε is 6.4 + 2.2i at 44° from a, 9.0 + 3.8i at 14° from b and 12 + 18i at 45° from c. Depending on the polarisation, the reflectance runs from 21 to 47%, a contrast of 26 points.", "Between 0.5 and 5 eV, a small sphere of it in water absorbs with its most prominent peak at 4.92 eV, where its cross-section for each volume is 63 μm² per μm³ and ε is −1.1 + 4.6i for the polarisation that absorbs most. The sphere's plasmon needs ε₁ near −3.5 and a small ε₂.", "From 4.08 eV to 5.13 eV, ε₁ is negative for one polarisation and positive for another. But to count as hyperbolic it has to be larger in size than ε₂ in both, and no such range is 0.05 eV wide. Within that stretch it comes nearest at 4.56 eV, where ε is −3.9 + 7.3i nearly perpendicular to the ac plane and 5.0 + 5.2i at 43° from c.", "The remaining notes are on the crystal's structure and ground state.", "An atom of Cr has a shortest bond of 1.94 Å, against 1.78 in the starting structure. So it may have ended in a higher spin state than the real crystal's, and then the structure, moments and gap aren't the real one's.", "In its magnetic order, a distortion strains the crystal by up to 0.3% and shifts atoms by up to 0.01 Å, which is averaged out in the structure that is given.", "The crystal comes out as a metal with its U, which suits insulators: a U favours moments, and an order of charges or orbitals that would open a gap can be missed."]}, "run_times": {"this_property": ["r²SCAN+U single point with independent-particle optics (24 atoms, 360 k-points, 123 empty bands, spin-polarised): 7.5 h on 16 vCPUs (AMD EPYC)."]}}